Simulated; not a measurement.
{"formula": "CsK3Au2H6", "space_group": "P-3m1", "property": "orbital make-up of the electronic states", "method": {"name": "r²SCAN, with Löwdin's projections of the states", "program": "our DFT code", "known_error": "In our tests on 61 crystals, our DFT code and VASP agreed within 0.05 eV on a centre and 1 point on a share nine times in ten, but another choice of orbitals often changes a share by 10 to 60% of itself, and typically moves a centre by 0.1 eV, or by 0.3 for an early metal's d and 0.7 for a metal's p."}, "notes": ["Our DFT code projects the states on free atoms' orbitals, made orthogonal by Löwdin's method, and our own script averages over energy, so counts and shares are approximate.", "A shell's centre is the mean energy of the middle 80% of its filled states, over all its element's atoms, and its marks are the means around their 10% and 90% points. Its count includes its share of the bonds, so a formally empty shell has one too.", "Energies are from the valence-band top, and states are counted down to −12 eV, or −17 for Cs 5p and K 3p. A shell may have gaps between its marks, so its centre is a mean and needn't be a level. Weight in a distant band can pull a mark far out, and the centre too.", "The shares of the highest filled and the lowest empty state are means over any states that are degenerate with them. Those within 0.3 eV can differ, since a flatter band nearby can outweigh that state.", "The empty d shell of Cs isn't projected on, so the other atoms' shares take in part of that weight.", "These states are calculated without spin–orbit coupling, which would split Au 5d and Cs 5p.", "The remaining notes are on the crystal's structure and ground state.", "The gap in r²SCAN is typically 20 to 30% too narrow, by our tests."], "caution": "Some of these results are doubtful; see the notes after them.", "values": {"filled_shells": {"Cs 5p": {"electrons_per_atom": 6.0, "centre_eV": -8.7, "lower_mark_eV": -8.7, "upper_mark_eV": -8.6}, "K 3p": {"electrons_per_atom": 6.0, "centre_eV": -13.89, "lower_mark_eV": -14.1, "upper_mark_eV": -13.7}, "Au 5d": {"electrons_per_atom": 9.7, "centre_eV": -3.26, "lower_mark_eV": -4.7, "upper_mark_eV": -1.2}, "H 1s": {"electrons_per_atom": 1.4, "centre_eV": -2.71, "lower_mark_eV": -5.5, "upper_mark_eV": -0.2}}, "shares_within_0.3_eV_of_the_valence_band_top_percent": {"H 1s": 60, "Au 5d": 30, "the rest": 10}, "shares_within_0.3_eV_of_the_conduction_band_bottom_percent": {"H 1s": 2, "the rest": 97}, "shares_of_the_highest_filled_state_percent": {"H 1s": 62, "Au 5d": 30, "the rest": 8}, "shares_of_the_lowest_empty_state_percent": {"the rest": 100}}, "structure": {"cell": {"a": 6.209, "c": 8.476}, "sites": [["Cs", "1a", 0, 0, 0], ["K", "1b", 0, 0, 0.5], ["K", "2d", "1/3", "2/3", 0.327], ["Au", "2d", "1/3", "2/3", 0.7147], ["H", "6i", 0.1747, 0.8253, 0.7153]], "relaxed_in": "r²SCAN", "starting_structure": "a calculated one from the Alexandria database"}, "ground_state": {"method": "r²SCAN", "program": "our DFT code", "energy_above_hull_meV_per_atom": 60, "magnetic_order": "none"}, "notes_on_the_results": {"notes": ["The highest energy at which Cs 5p holds most of the states is −8.59 eV, and the next band begins 2.75 eV above that. The highest energy at which K 3p holds most of the states is −13.64 eV, and the next band begins 4.90 eV above that.", "The rest of the states lies in shells that aren't named, such as most elements' outer s, or in no orbital, as between the atoms. At the conduction-band bottom it is so large that the named shells are a poor description. Most metals' empty p shells aren't projected on, so their neighbours' counts and shares take in part of that weight."]}, "run_times": {"this_property": ["Our DFT code, r²SCAN single point with density of states (12 atoms, 75 k-points, 847-point k-mesh for the density of states): 19 s on 16 vCPUs (Intel Xeon)."]}}